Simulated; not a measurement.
{"formula": "YAuAl", "space_group": "P-6m2", "property": "Mössbauer parameters", "of": {"nucleus": "197Au"}, "method": {"name": "r²SCAN", "program": "dft", "known_error": "Those of linear gold(I) were 11 to 38% too small, and those of square-planar gold(III) up to 1.9 mm/s off, most of all where the measured one is near zero."}, "notes": ["Spin–orbit coupling is left out, which can move the gradients at and beside Au. In our tests it moved some heavy elements' by next to nothing, and Bi's in Bi₂Se₃ by over half.", "The line was fitted to shifts from −1.47 to +2.45 mm/s, so one outside that range may be further off."], "caution": "The crystal's structure or ground state is in some doubt; see the notes after the results.", "values": {"sites": {"Au": {"isomer_shift_mm_per_s": null, "quadrupole_splitting_mm_per_s": 4.64, "Vzz_1e21_V_per_m2": 43.8, "asymmetry": 0, "Vzz_axis": "along c"}}}, "structure": {"cell": {"a": 4.512, "c": 7.201}, "sites": [["Y", "1a", 0, 0, 0], ["Y", "1b", 0, 0, 0.5], ["Au", "2h", "1/3", "2/3", 0.2439], ["Al", "2i", "2/3", "1/3", 0.2755]], "relaxed_in": "r²SCAN", "starting_structure": "a calculated one from the Alexandria database"}, "ground_state": {"method": "r²SCAN", "program": "dft", "energy_above_hull_meV_per_atom": 38, "magnetic_order": "none"}, "notes_on_the_results": {"notes": ["The parameters are for atoms at rest. Velocities are for the γ ray of 77.3 keV. The splitting has the sign of eQVzz, for the ground level's tabulated quadrupole moment Q of +547 mb (Stone, IAEA, INDC(NDS)-0833, 2021).", "At Au the isomer shift comes out as +4.98 mm/s.", "By Löwdin's projections in the DFT code, Au's d orbitals hold 9.56 electrons, and dxy + dx²−y² − (dxz + dyz)/2 − dz² is −0.08, with z along the axis of Vzz. These counts move charge from anions to cations, so they compare only between sites with like neighbours, and to about 0.03 electron. A positive imbalance makes Vzz more positive, but uneven p orbitals, which aren't counted, often outweigh it.", "The isomer shift is against a source in Pt, from the density at the nucleus by a straight line that is fitted to the measured shifts of 12 sites. It misses those by nearly a fifth of their range, so the shift isn't given as a value.", "The remaining notes are on the crystal's structure and ground state.", "The crystal lies 38 meV per atom above another structure of this formula, one from the Materials Project in space group Pnma."]}, "run_times": {"this_property": ["r²SCAN single point with electric field gradients (6 atoms, 3,888 k-points): 54 s on 4 vCPUs (Intel Xeon).", "r²SCAN single point with electric field gradients on a coarser k-mesh as a check (6 atoms, 1,764 k-points): 23 s on 4 vCPUs (Intel Xeon).", "r²SCAN single point (6 atoms, 847 k-points): 20 s on 4 vCPUs (Intel Xeon).", "Together these used 6.5 vCPU-minutes."]}}